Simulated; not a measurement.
{"formula": "AsS", "space_group": "Pbcn", "property": "point defect", "of": {"defect": "As vacancy", "site": ["As", "8d", 0.1215, 0.1419, 0.202]}, "method": {"name": "r²SCAN+rVV10 supercell at one k-point, searched from several starting structures in PBEsol, corrected for its size, and set against HSE06's band edges", "program": "VASP 6.6.1, with our DFT code for the band edges and the permittivity, and pydefect 0.10.1 for the correction"}, "notes": ["Charges from +3 to −3 were calculated, in a supercell of 128 atoms whose images lie 12.8 Å apart. There, at one mean-value k-point, away from Γ, VASP relaxed 24 defect structures with PBEsol, and then, with r²SCAN+rVV10, the best at each charge that the defect held. A relaxation stops, often at its first step in the second functional, once it is predicted to gain under 4 meV more in the first or 8 meV in the second, and that gain is counted. One that runs out of steps may have up to 50 meV left. The size correction (after Kumagai and Oba) uses a static permittivity of 8.9 to 16.7 by axis. Of three sites it is on the one that is lowest at a charge of +1, by 1.69 and 2.13 eV in PBEsol. Its other charges were started only there, and on another site its levels may differ. Of the four sites that As has, only three were calculated.", "Only the nearest neighbours are listed, so longer bonds may be left out."], "caution": "Some of these results are doubtful; see the notes after them.", "structure": {"cell": {"a": 7.481, "b": 10.343, "c": 18.463}, "sites": [["As", "8d", 0.1215, 0.1419, 0.202], ["As", "8d", 0.1283, 0.3723, 0.7936], ["As", "8d", 0.13, 0.0904, 0.9069], ["As", "8d", 0.1363, 0.393, 0.0338], ["S", "8d", 0.1124, 0.3903, 0.5431], ["S", "8d", 0.1161, 0.0672, 0.666], ["S", "8d", 0.1339, 0.1153, 0.4487], ["S", "8d", 0.1354, 0.4175, 0.3257]], "relaxed_in": "r²SCAN+rVV10", "starting_structure": "a calculated one from the Open Quantum Materials Database"}, "values": {"host_band_gap_eV": 1.21, "stable_charges": null, "transition_levels": [{"charges": "+1/-1", "above_valence_band_eV": null, "below_conduction_band_eV": null}, {"charges": "-1/-2", "above_valence_band_eV": null, "below_conduction_band_eV": null}], "formation_energy_with_fermi_level_at_valence_band_top_eV": {"+1": 0.48, "-1": null, "-2": 3.4, "-3": 4.91}, "formation_energy_with_fermi_level_in_mid_gap_eV": null, "growth_for_these_energies": {"favours_the_defect": "most", "chemical_potentials_from_elements_at_0_K_eV": {"As": 0.0}, "in_equilibrium_with": ["the phases into which the crystal would decompose, in its place", "elemental As"]}, "unpaired_electrons": {"+1": 0, "-1": 0, "-2": 1}}, "ground_state": {"method": "r²SCAN+rVV10", "program": "our DFT code", "energy_above_hull_meV_per_atom": 24, "magnetic_order": "none"}, "notes_on_the_results": {"notes": ["Aligned by the mean electrostatic potential, HSE06's valence-band top lies 0.18 eV below r²SCAN+rVV10's, and its conduction-band bottom 0.29 eV above r²SCAN+rVV10's, whose gap is 0.74 eV with the supercell's settings. Unless it is said below, a deep level stays put while those edges move, so its depth changes by that edge's shift.", "At a charge of +1, its nearest S (at first 2.26 Å away) moves about 0.6 Å inwards, and its 2 nearest As (at first 2.53 Å away) move by up to 0.9 Å outwards and 0.6 Å inwards, and 6 atoms have between them formed 3 As–S bonds of 2.27 to 2.58 Å. At a charge of −2, with one unpaired electron and 61% of the atoms' spin on one As, one As atom nearby moves 1.1 Å towards the site, and then has 2 S at 2.30 Å and 1 As at 2.64 Å, and 4 atoms have between them formed 1 As–S bond of 2.45 Å and 1 As–As bond of 2.64 Å.", "At a charge of −1 it or the atoms near it can rearrange, but the best such structure that was found misses being stable by 0.13 eV where it comes nearest: one As atom nearby moves 1.1 Å towards the site, and then has 2 S at 2.30 Å and 1 As at 2.64 Å, while one other As atom moves 0.9 Å away from the site, and 8 atoms have between them formed 3 As–S bonds of 2.39 to 2.51 Å and 1 As–As bond of 2.64 Å.", "These energies put the crystal 13 meV per atom above its competing phases of other formulas, which is within the functional's error, so it is taken as level with them, which narrows the chemical potentials' range or fixes them.", "The following capture's numbers are only for information, and aren't settled, since the energy of one of its two charges isn't. At a charge of −2 the defect can capture a hole from the valence-band top, which frees 0.84 eV. The atoms then move, by 9.1 amu^½ Å in mass-weighted distance, and give 0.42 eV to phonons, so the emission peaks at 0.42 eV. By the forces that set off that motion, the phonons' mean energy is 14 meV, and so the Huang–Rhys factor is 30. That makes the band 0.18 eV wide at half its height in the cold, and 0.35 eV at 300 K. The two states' parabolas cross 0.11 eV up, which is the classical barrier to capture without light. Any error in HSE06's gap passes into these energies. This capture is at the level (−1/−2), 0.84 eV above the valence-band top and 0.36 eV below the conduction-band bottom. That isn't among the levels above, since the state at a charge of −1 misses being stable by 0.13 eV where it comes nearest. In that state, one As atom nearby moves 1.1 Å towards the site, and then has 2 S at 2.30 Å and 1 As at 2.64 Å, while one other As atom moves 0.9 Å away from the site, and 8 atoms have between them formed 3 As–S bonds of 2.39 to 2.51 Å and 1 As–As bond of 2.64 Å.", "The closed shell at a charge of −1 came out unstable beside a stable open one, from whose structure it wasn't started. So a lower form or spin of it may have been missed, and its energy and levels aren't settled. That charge may be the lowest in mid-gap, so the energy there isn't settled. A separate search, for the crystal's doping limits, found this defect lower, with a formation energy at the valence-band top of 3.84 eV at a charge of −3, though perhaps on another site. So a stable charge or a level may be missing or wrong here.", "These numbers aren't settled, and are only for information. The charges that came out stable are +1 and −2. With the Fermi level at the valence-band top, the formation energy came out at 2.56 eV at a charge of −1. Counted from the valence-band top, the runs put the level (+1/−2) at 0.97 eV. In mid-gap the formation energy came out at 1.09 eV.", "The remaining notes are on the crystal's structure and ground state.", "The crystal lies 24 meV per atom above another structure of this formula, a measured one (COD 4102905) in space group P2_1/c, made of separate As₄S₄ molecules.", "At its size, the gap in r²SCAN+rVV10 is typically 20 to 40% too narrow, by our tests, and can be under half the real one."], "on_the_method": {"known_error": "This sort of defect wasn't checked systematically, but donors' levels deeper than 0.1 eV were 0.4 eV from measured ones on average, and anion vacancies' 0.6 eV; formation energies were 0.5 eV off for Schottky and Frenkel pairs, nearly all in halides, and a like calculation of neutral oxygen vacancies was 0.8 eV off."}}, "run_times": {"this_property": ["Our DFT code, r²SCAN single point, 2 runs (64 atoms): 16 s (8 k-points) and 33 s (30 k-points) on 16 vCPUs (AMD EPYC).", "Our DFT code, r²SCAN single point with band energies, 5 runs (64 atoms): from 25 s (24 k-points, bands at 4 k-points) to 57 s (24 k-points, bands at 36 k-points) on 16 vCPUs (AMD EPYC), summing to 2.8 min.", "Our DFT code, HSE06 single point with band energies (64 atoms, 4 k-points, bands at 1 k-point): 9.2 min on 32 vCPUs (AMD EPYC).", "Our DFT code, r²SCAN DFPT Γ-point phonons, permittivity and Born charges with their ground state (64 atoms, 30 k-points, further k-points of its own for the field's response): 17 min on 16 vCPUs (AMD EPYC).", "pydefect, finite-size charge corrections, 27 runs: 2 to 3 s each on 4 vCPUs (AMD EPYC), summing to 61 s.", "Its runs, timed or not, include those on the perfect crystal, and any on an element, but not those behind its hull of competing phases."]}}